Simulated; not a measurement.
{"formula": "Zr2Zn3", "space_group": "Fdd2", "property": "electric field gradients and quadrupole couplings", "method": {"name": "r²SCAN", "program": "dft", "known_error": "In our tests on 74 crystals, none a known magnet or with a U, 83 quadrupole couplings lay typically 10% from the measured ones, but small ones can be far off, and in four salts with nearly degenerate d orbitals Fe's Mössbauer splittings were mostly 1.6 to 3 times too large."}, "notes": ["The gradients are for atoms at rest. Vzz is the tensor's principal value of largest size. A coupling is the size of eQVzz/h, for the isotope's tabulated quadrupole moment Q (Stone, IAEA, INDC(NDS)-0833, 2021). A site's number counts its element's sites in the structure's order.", "The gradients are those of the magnetic state, whose order, uneven filling of the orbitals or slight distortion can give a site a gradient or an asymmetry that the structure's symmetry forbids. Where it makes a site's atoms differ, the largest is given. An NQR line leaves out the hyperfine field of that order, which would split it."], "caution": "Some of these results are doubtful; see the notes after them.", "structure": {"cell": {"a": 9.342, "b": 13.869, "c": 5.459}, "sites": [["Zr", "16b", 0.0808, 0.1993, 0], ["Zn", "8a", 0, 0, 0.175], ["Zn", "16b", 0.0742, 0.1197, 0.5039]], "relaxed_in": "r²SCAN", "starting_structure": "a calculated one from the Alexandria database"}, "values": {"sites": {"Zr": {"Vzz_1e21_V_per_m2": 1.56, "asymmetry": 0.41, "isotope": "91Zr", "quadrupole_coupling_size_MHz": 6.63, "highest_NQR_line_MHz": 1.93}, "Zn1": {"Vzz_1e21_V_per_m2": 1.5, "asymmetry": 0.43, "Vzz_axis": "along c", "isotope": "67Zn", "quadrupole_coupling_size_MHz": 4.42, "highest_NQR_line_MHz": 1.28}, "Zn2": {"Vzz_1e21_V_per_m2": 3.59, "asymmetry": 0.82, "Vzz_axis": "at 37° to its shortest bond (to Zn)", "isotope": "67Zn", "quadrupole_coupling_size_MHz": 10.6, "highest_NQR_line_MHz": 2.88}}}, "ground_state": {"method": "r²SCAN", "program": "dft", "energy_above_hull_meV_per_atom": 63, "magnetic_order": "antiferromagnetic", "kind_of_order_is_decided_in_this_method": false}, "notes_on_the_results": {"notes": ["At Zr, a coarser mesh of k-points may change the gradient by up to a quarter, or by 0.04 × 10²¹ V/m² where it is small.", "Where the asymmetry is near 1, Vzz's sign and axis say little.", "The remaining notes are on the crystal's structure and ground state.", "Another structure of this formula, one from Alexandria in space group P4/mbm, lies 34 meV per atom below the crystal.", "The magnetic order is undecided, since the lowest states are too close to rank with confidence. DFT often gives a metal weak moments that the real one lacks, so this one's may not be real."]}, "run_times": {"this_property": ["r²SCAN single point with electric field gradients, 2 runs (10 atoms, spin-polarised): 4.4 min (1,080 k-points) and 7.3 min (2,268 k-points) on 16 vCPUs (Intel Xeon)."]}}